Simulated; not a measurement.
{"formula": "La2Bi", "space_group": "I4/mmm", "property": "a calculation that gave no result", "of": {"calculation": "magnetocrystalline anisotropy", "settings": {"functional": "r2SCAN", "self-consistent": false}}, "method": {"name": "magnetocrystalline anisotropy, for the crystal as relaxed in r²SCAN+rVV10", "program": "dft"}, "notes": ["The remaining notes are on the crystal's structure and ground state.", "r²SCAN+rVV10 can give a metal moments that are too large, or that the real one lacks, and can choose the wrong order."], "caution": "The crystal's structure or ground state is in some doubt; see the notes after the results.", "structure": {"cell": {"a": 4.651, "c": 18.721}, "sites": [["La", "4c", 0, 0.5, 0], ["La", "4e", 0, 0, 0.1814], ["Bi", "4e", 0, 0, 0.3634]], "relaxed_in": "r²SCAN+rVV10", "starting_structure": "a calculated one from the Materials Project"}, "ground_state": {"method": "r²SCAN+rVV10", "program": "dft", "energy_above_hull_meV_per_atom": 0, "magnetic_order": "ferromagnetic", "kind_of_order_is_decided_in_this_method": false}, "notes_on_the_results": {"notes": ["The anisotropy is not settled, since the spins' response to spin–orbit coupling could not be solved.", "The remaining notes are on the crystal's structure and ground state.", "The magnetic order is undecided, since the lowest states are too close to rank with confidence."]}, "run_times": {"this_calculation": ["r²SCAN single point with force-theorem magnetic anisotropy, stopped by an error (6 atoms, 243 k-points, spin-polarised): 23 s on 16 vCPUs (AMD EPYC)."]}}